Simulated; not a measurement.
{"formula": "NaTi2(PO4)3", "space_group": "R-3c", "property": "Seebeck coefficient against doping and temperature", "of": {"carriers": "electrons"}, "method": {"name": "Boltzmann equation at a constant relaxation time, on HSE06's bands with spin–orbit coupling, as our own script fitted them to its levels and r²SCAN's", "program": "The DFT code and BoltzTraP2 26.3.1", "known_error": "In our only tests with gaps over 1 eV in r²SCAN, on three oxides and TiCoSb, whose gaps reach 2.2 eV, it fell short of all 14 measured coefficients, typically by a third."}, "notes": ["BoltzTraP2 interpolated the bands from 24 k-points that symmetry leaves distinct, and misses further points near the edges by about 4 meV.", "Each mass is that of one parabolic band with as many electrons and the same conductivity or Seebeck coefficient.", "The values without an axis are for grains of all orientations side by side.", "While one sign of carrier conducts, the coefficient depends on how the relaxation time changes with energy, and not on its length. The second set of values has scattering in proportion to the density of states, which in doped crystals missed measurements by more, nearly always falling short, and sometimes had the wrong sign.", "Doping only moves the Fermi level in the static crystal's bands, which is crude at 10²¹ per cm³. Phonon drag and polarons are left out, and whether the crystal can be so doped or so heated isn't calculated.", "The remaining notes are on the crystal's structure and ground state.", "The gap in r²SCAN is typically 20 to 30% too narrow, by our tests."], "caution": "Some of these results are doubtful; see the notes after them.", "structure": {"cell": {"a": 8.541, "c": 21.722}, "sites": [["Na", "6b", 0, 0, 0], ["Ti", "12c", 0, 0, 0.1441], ["P", "18e", 0.2877, 0, 0.25], ["O", "36f", 0.0187, 0.1952, 0.1923], ["O", "36f", 0.0269, 0.1914, 0.913]], "relaxed_in": "r²SCAN", "starting_structure": "a calculated one from the Materials Project"}, "values": {"net_doping_per_cm3": [1e+18, 1e+19, 1e+20, 1e+21], "seebeck_coefficient_microvolt_per_K": {"300 K": [-737, -538, -340, -145], "600 K": [-823, -625, -427, -234], "900 K": [-869, -671, -473, -277]}, "seebeck_coefficient_with_scattering_by_density_of_states_microvolt_per_K": {"300 K": [-708, -510, -312, -117], "600 K": [-807, -609, -411, -221], "900 K": [-867, -668, -470, -277]}, "seebeck_coefficient_by_axis_microvolt_per_K": {"a": {"300 K": [-734, -536, -338, -142], "600 K": [-821, -622, -425, -231], "900 K": [-867, -669, -471, -275]}, "c": {"300 K": [-740, -542, -344, -148], "600 K": [-827, -628, -430, -237], "900 K": [-872, -674, -476, -280]}}, "conductivity_over_relaxation_time_1e18_per_ohm_m_s": {"300 K": [0.0023, 0.023, 0.23, 1.8], "600 K": [0.0013, 0.013, 0.12, 1.1], "900 K": [0.00096, 0.0096, 0.095, 0.91]}, "conductivity_over_relaxation_time_by_axis_1e18_per_ohm_m_s": {"a": {"300 K": [0.0021, 0.021, 0.21, 1.6], "600 K": [0.0011, 0.011, 0.11, 1.0], "900 K": [0.00085, 0.0085, 0.084, 0.8]}, "c": {"300 K": [0.0027, 0.027, 0.27, 2.2], "600 K": [0.0015, 0.015, 0.15, 1.4], "900 K": [0.0012, 0.012, 0.12, 1.1]}}, "fermi_level_above_the_conduction_band_bottom_eV": {"300 K": [-0.18, -0.12, -0.06, 0.0], "600 K": [-0.42, -0.3, -0.18, -0.05], "900 K": [-0.66, -0.48, -0.31, -0.12]}, "conductivity_mass_in_electron_masses": {"300 K": [12, 12, 12, 15], "600 K": [22, 22, 23, 25], "900 K": [29, 29, 30, 31]}, "seebeck_mass_in_electron_masses": {"300 K": [6.6, 6.6, 6.5, 5.8], "600 K": [6.4, 6.4, 6.4, 6.4], "900 K": [6.1, 6.1, 6.1, 6.1]}, "highest_power_factor_over_relaxation_time_1e10_W_per_m_K2_s": {"300 K": 4.2, "600 K": 6.2, "900 K": 7.0}, "doping_at_that_power_factor_per_cm3": {"300 K": 5e+20, "600 K": 1e+21, "900 K": 1e+21}, "seebeck_coefficient_at_that_power_factor_microvolt_per_K": {"300 K": -196, "600 K": -234, "900 K": -277}, "gap_of_these_bands_eV": 4.26}, "ground_state": {"method": "r²SCAN", "program": "dft", "energy_above_hull_meV_per_atom": 0, "magnetic_order": "none"}, "notes_on_the_results": {"notes": ["The electrons are so heavy that they may hop rather than move in bands, which the calculation assumes.", "The bands are r²SCAN's, corrected by a fit to HSE06's own levels at 21 k-points. Near the edges the fit misses a point that is left out of it by about 5 meV, on average.", "The bands have a gap of 4.26 eV, against a gap of 2.97 eV in r²SCAN with spin–orbit coupling.", "Within 0.3 eV of their bottom, the conduction bands have minima at a point near k = (0.2, 0.15, 0) (one valley), at Γ (one valley, 0.07 eV higher), at the zone-boundary point k = (0.5, 0, 0.5) (one valley, 0.07 eV higher), at Γ (one valley, 0.09 eV higher) and further off at other points. Here k is in the reciprocal axes of the conventional cell. Valleys with a barrier of under 15 meV between them count as one.", "The highest power factor is sought among the dopings of 10¹⁷ to 10²¹ per cm³ that give the coefficient the carriers' own sign, and leave the Fermi level within 0.5 eV of the gap. At 600 and 900 K it is still rising at one of those limits.", "The remaining notes are on the crystal's structure and ground state.", "Learned potentials relaxed some other structures of this formula and put them higher, and DFT didn't calculate them, so one may still be lower."]}, "run_times": {"this_property": ["r²SCAN+SOC single point with band energies, 4 runs (36 atoms, 3×3×3 k-mesh): from 27 s (bands at 4 k-points) to 73 s (bands at 35 k-points) on 16 vCPUs (Intel Xeon), summing to 2.8 min.", "Gaussian-process model of a hybrid's correction to the bands, 3 runs: 1 s each on 4 vCPUs (Intel Xeon), summing to 3 s.", "HSE06+SOC single point with band energies, 2 runs (36 atoms, 2×2×2 k-mesh, light settings): 5.2 min (bands at 9 k-points) and 7.3 min (bands at 8 k-points) on 32 vCPUs.", "BoltzTraP2, band interpolation and Boltzmann transport (36 atoms, 24 bands, 24 irreducible k-points): 4 s on 4 vCPUs (Intel Xeon).", "BoltzTraP2, band interpolation and search for valleys (36 atoms, 24 bands, 24 irreducible k-points): 2 s on 4 vCPUs (Intel Xeon).", "Together these used 7.4 vCPU-hours."]}}